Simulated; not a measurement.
{"formula": "KPrPdO3", "space_group": "C2/m", "property": "elastic stiffness", "method": {"name": "r²SCAN, from the stresses under strains of about 1% with the atoms relaxed, at 0 K", "program": "our DFT code", "known_error": "In our tests of r²SCAN on semiconductors and insulators without moments, the bulk modulus was typically 6% from the measured one (167 crystals), and the shear modulus 4%, mostly too high (57)."}, "notes": ["The constants are the independent ones, in Voigt's notation, with x along a and y in the plane of a and b.", "The first three moduli are a polycrystal's, as Hill's means of Reuss's and Voigt's bounds, and they give the sound speeds and the Debye temperature. The hydrostatic bulk modulus is a single crystal's, in the limit of zero pressure. The minimum conductivity is Cahill's estimate of what vibrations alone would carry in the same solid fully disordered, at high temperature, and isn't the crystal's.", "An elastically stable crystal can still have unstable vibrations.", "With 4f held in the core, any softening from those electrons' order or their response to a strain is left out. In our tests on 19 such crystals of trivalent lanthanides, eight of them elements, the bulk modulus was typically 4% from the measured one.", "The remaining notes are on the crystal's structure and ground state.", "Pr is calculated as trivalent, with its 4f electrons held in the core, so their moment and levels are left out. Its PAW file is pslibrary's, regenerated with an added f projector that was set by agreement with VASP.", "Pr's filled 4f level can really lie above the anions' bands, and narrow the gap greatly."], "caution": "The crystal's structure or ground state is in some doubt; see the notes after the results.", "values": {"bulk_modulus_GPa": 80.9, "shear_modulus_GPa": 45.6, "young_modulus_GPa": 115, "poisson_ratio": 0.26, "elastically_stable": true, "elastic_constants_GPa": {"C11": 213, "C12": 63.7, "C13": 38.3, "C22": 260, "C23": 35.0, "C33": 84.1, "C44": 26.2, "C55": 30.0, "C66": 61.7, "C15": 16.0, "C25": 4.9, "C35": 0.7, "C46": 2.7}, "density_g_per_cm3": 5.85, "hydrostatic_bulk_modulus_GPa": 69.6, "bulk_modulus_bounds_GPa": [69.6, 92.3], "shear_modulus_bounds_GPa": [39.6, 51.6], "universal_anisotropy_index": 1.8, "bulk_over_shear_modulus": 1.78, "young_moduli_along_x_y_z_GPa": [179, 234, 74.7], "linear_compressibilities_along_x_y_z_per_TPa": [2.46, 1.94, 9.98], "longitudinal_sound_speed_km_per_s": 4.92, "transverse_sound_speed_km_per_s": 2.79, "mean_sound_speed_km_per_s": 3.1, "debye_temperature_K": 368, "minimum_lattice_thermal_conductivity_W_per_m_K": 0.93}, "structure": {"cell": {"a": 13.348, "b": 3.966, "c": 7.435, "beta": 105.3}, "sites": [["K", "4i", 0.1425, 0, 0.0652], ["Pr", "4i", 0.1495, 0, 0.5806], ["Pd", "4i", 0.4939, 0, 0.7279], ["O", "4i", 0.0064, 0, 0.3028], ["O", "4i", 0.3332, 0, 0.6359], ["O", "4i", 0.3484, 0, 0.2157]], "relaxed_in": "r²SCAN", "starting_structure": "a measured one from the Crystallography Open Database"}, "ground_state": {"method": "r²SCAN", "program": "our DFT code", "energy_above_hull_meV_per_atom": 0, "magnetic_order_without_4f_moments": "none"}, "notes_on_the_results": {"notes": ["The remaining notes are on the crystal's structure and ground state.", "In our tests on compounds of Rh, Ir, Pd, Pt or Au with oxygen or a halogen, so narrow a gap in r²SCAN was typically 45 to 65% narrower than HSE06's, which may itself be too wide."]}, "run_times": {"this_property": ["Our DFT code, r²SCAN relaxation in a fixed cell for the elastic constants, 9 runs (12 atoms, 288 k-points): from 14 s (2 steps) to 50 s (5 steps) on 16 vCPUs (AMD EPYC), summing to 4.5 min."]}}